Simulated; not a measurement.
{"material": "Pm-3m YPt₃(110) on Im-3m Fe(110)", "family": "joints between two conductors", "design": {"substrate": "Fe", "film": "YPt3", "fit": 1}, "method": "One abrupt interface between two stoichiometric slabs in vacuum, at 0 K, with the film strained to the substrate. Indices are on the axes of each space group's standard setting. Each crystal was relaxed beforehand in r²SCAN+rVV10 in VASP. The learned potential PET-MAD ranked its faces and endings, and with D3 chose the arrangement, and but for magnetic metals and some other magnets set the film's thinning and inner displacements and each slab's far face, which DFT holds as they are. r²SCAN+rVV10 in our DFT code (PAW, 480 eV, dipole correction) relaxed up to 6 Å on each side of the interface, and the same atoms of each slab alone, for up to three pairs of endings. The values are those of the pair with the highest work of separation less the cost of its two cuts, which is the potential's less what the bare slabs gain in DFT.", "check_against_measurements": {"summary": "The works were compared with published values for 30 pairs. The 6 pairs of solid elements, whose values rest on estimated surface energies, were 0.27 J/m² off (root mean square), but the 24 of a metal on a carbide, nitride or boride, mostly measured as liquid drops and then raised by 28% (the median by which the solid metals' calculated surface energies exceed their liquids' measured surface tensions), were 1.3 J/m² too high on average, and their differences hardly beat predicting none (1.15 against 1.26 J/m²). The work functions of 41 faces, nearly all of elements, were 0.31 eV off, and 0.11 eV too low on average. Works between other compounds, and the distance, are unchecked. About a fifth of the library was added after this comparison: most of its magnets, ordered alloys and semimetals, every crystal of over 24 atoms, and those with Pr, Nd or a noble gas.", "properties": {"work of separation": {"bar": "missed, with an error in a change of 1.18 J/m², against a bar of 0.45 and 1.44 for predicting no change", "least_change_taken_as_resolved": "1.45 J/m²"}, "contact potential": {"bar": "missed, with an error in a change of 0.41 eV, against a bar of 0.30 and 0.82 for predicting no change", "least_change_taken_as_resolved": "0.45 eV"}}}, "warnings": ["Nothing tests how far the two crystals would react in time, or whether this interface could be grown. Other faces, endings or oxygen contents can give very different values."], "substrate": {"formula": "Fe", "space_group": "Im-3m", "lattice_lengths_A": [2.855, 2.855, 2.855], "face": "(110)", "cells_in_the_ending": 1, "outer_planes_before_relaxing": "Fe, Fe at 2.0 Å", "bare_work_function_eV": 5.02}, "film": {"formula": "YPt3", "space_group": "Pm-3m", "lattice_lengths_A": [4.088, 4.088, 4.088], "face": "(110)", "cells_in_the_ending": 1, "outer_planes_before_relaxing": "Pt₂, YPt at 1.4 Å, Pt₂ at 2.9 Å", "on_the_relaxed_bare_face": "each element's outermost atom lies at a depth of 0.0 Å for Pt and 1.3 Å for Y", "note": "The lattice lengths are the unstrained crystal's, and the bare levels the strained film's.", "bare_work_function_eV": 4.98}, "fit": "1 cell of YPt₃(110) on 4 of Fe(110), with [001] along [1-10], in 23.1 Å² and 40 atoms; the film is strained by −1.2% and −1.2% in the plane and +1.3% along its normal", "values": {"work_of_separation_J_per_m2": 5.08, "shortest_distance_across_A": 2.5, "contact_potential_eV": -0.04}, "standard_errors": {}, "definitions": {"work_of_separation_J_per_m2": "The energy to part the interface into two relaxed slabs, with the film still strained.", "shortest_distance_across_A": "The shortest distance between an atom of the substrate and one of the film.", "contact_potential_eV": "The film's work function less the substrate's, on the bare faces that join."}, "search": ["the learned potential PET-MAD, with D3's dispersion, relaxed 30 placings of 3 pairs of endings, and has a work of separation of 5.78 J/m² for this one", "YPt₃ ends, before relaxing and in one cell of its face, in Pt₂, YPt at 1.4 Å, Pt₂ at 2.9 Å", "the potential has no spin, and was given Cr in place of Fe", "in the search, ferromagnetic Fe kept its bulk's structure throughout"], "other_endings": ["in the same DFT with YPt₃ ending in Pt, YPt at 1.4 Å, Pt₂ at 2.9 Å (the cut goes through a plane of Pt₂, and leaves it partly filled, with Pt), which ranks 1.41 J/m² behind: contact potential −0.84 eV and work of separation 3.71 J/m², with a bare work function of 4.18 eV for YPt₃ and Pt–Fe nearest across (its joined cell's furthest atom, of Pt, moved 0.46 Å)"], "bonding": "shortest distance across 2.50 Å (Pt–Fe, the film's atom first); contacts within 1.17 times their covalent radii and 0.7 Å of both atoms' shortest: Pt–Fe 34.7 per nm² at 2.50–2.76 Å", "structure": {"cell_A": [[-3.297, 2.331, 0.0], [-3.297, -4.662, 0.0], [0.0, 0.0, 35.84]], "symbols": "Fe Fe Fe Fe Fe Fe Fe Fe Fe Fe Fe Fe Fe Fe Fe Fe Fe Fe Fe Fe Fe Fe Fe Fe Y Pt Pt Pt Y Pt Pt Pt Y Pt Pt Pt Y Pt Pt Pt", "substrate_atoms": 24, "positions_from_the_learned_potential_A": [[-3.3, -1.17, 6.78], [-4.12, -2.33, 8.79], [-3.3, -1.17, 10.81], [-4.12, -2.33, 12.83], [-3.3, -1.17, 14.85], [-4.12, -2.33, 16.87], [-0.82, -1.17, 6.78], [-1.65, -2.33, 8.79], [-0.82, -1.17, 10.81], [-1.65, -2.33, 12.83], [-0.82, -1.17, 14.85], [-1.65, -2.33, 16.87], [-1.65, 1.17, 6.78], [-2.47, 0.0, 8.79], [-4.94, -3.5, 10.81], [-2.47, 0.0, 12.83], [-4.94, -3.5, 14.85], [-2.47, 0.0, 16.87], [-2.47, -3.5, 6.78], [0.0, 0.0, 8.79], [-2.47, -3.5, 10.81], [0.0, 0.0, 12.83], [-2.47, -3.5, 14.85], [0.0, 0.0, 16.87], [-1.64, 1.16, 29.06], [-3.29, -1.17, 28.83], [-5.78, -1.19, 27.67], [-4.1, 1.18, 27.67], [-3.29, -1.17, 26.07], [-4.94, -3.5, 26.18], [-4.11, 1.17, 24.64], [-5.77, -1.18, 24.64], [-1.64, 1.16, 23.18], [-3.29, -1.17, 23.17], [-5.75, -1.15, 21.72], [-4.13, 1.15, 21.72], [-3.29, -1.17, 20.2], [-4.94, -3.5, 20.28], [-4.06, 1.23, 18.9], [-5.81, -1.24, 18.9]], "relaxed_positions_A": [[-3.3, -1.17, 6.78], [-4.12, -2.33, 8.79], [-3.3, -1.17, 10.81], [-4.12, -2.33, 12.83], [-3.3, -1.17, 14.86], [-4.12, -2.33, 16.97], [-0.82, -1.17, 6.78], [-1.65, -2.33, 8.79], [-0.82, -1.17, 10.81], [-1.65, -2.33, 12.83], [-0.83, -1.18, 14.84], [-1.65, -2.33, 16.85], [-1.65, 1.17, 6.78], [-2.47, 0.0, 8.79], [-4.94, -3.5, 10.81], [-2.47, -0.0, 12.83], [-4.95, -3.5, 14.85], [-2.47, -0.0, 16.97], [-2.47, -3.5, 6.78], [0.0, 0.0, 8.79], [-2.47, -3.5, 10.81], [-0.0, -0.0, 12.83], [-2.47, -3.49, 14.84], [-0.0, -0.0, 16.74], [-1.65, 1.16, 29.04], [-3.29, -1.17, 28.81], [-5.78, -1.19, 27.64], [-4.1, 1.18, 27.64], [-3.29, -1.17, 26.04], [-4.94, -3.5, 26.15], [-4.11, 1.17, 24.61], [-5.77, -1.18, 24.61], [-1.65, 1.16, 23.17], [-3.29, -1.17, 23.13], [-5.76, -1.16, 21.69], [-4.13, 1.15, 21.69], [-3.29, -1.17, 20.18], [-4.94, -3.5, 20.27], [-4.07, 1.23, 18.85], [-5.82, -1.24, 18.85]], "largest_force_eV_per_A": 0.072}, "run_times": ["structure search with the learned potential PET-MAD and D3 (40 atoms): 129 s on 16 vCPUs (AMD EPYC).", "r²SCAN+rVV10 relaxation of a slab in our DFT code, 5 runs (16 to 40 atoms): 22 to 352 s each on 16 vCPUs (AMD EPYC).", "r²SCAN+rVV10 single point of a slab in our DFT code, 5 runs (16 to 40 atoms): 21 to 190 s each on 16 vCPUs (AMD EPYC)."]}